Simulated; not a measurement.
{"formula": "InP3", "space_group": "R-3m", "property": "Bader charges", "method": {"name": "r²SCAN, with Bader's analysis of the density", "program": "our DFT code", "known_error": "In our tests on over 100 crystals, our DFT code's and VASP's mean charges of an element differed by 0.01 e in the median, and by about 0.3 e at most, in perchlorates, where our DFT code's match a calculation with all the electrons."}, "notes": ["A Bader charge is not an oxidation state: in a salt it's usually smaller, and in an alloy it also counts how the atoms share the space.", "Our own script averages the atoms' charges, and gives any maximum of the density on a bond between two like atoms of a non-metal or metalloid to those atoms.", "Electrons between the atoms, as in an electride, count as an atom's unless the density has a maximum there."], "values": {"mean_charges_e": {"In": 1.0, "P": -0.33}, "mean_basin_volumes_Å3": {"In": 18.9, "P": 20.9}}, "structure": {"cell": {"a": 7.485, "c": 10.083}, "sites": [["In", "6c", 0, 0, 0.2286], ["P", "18h", 0.1488, 0.8512, 0.5529]], "relaxed_in": "r²SCAN", "starting_structure": "a measured one from the Crystallography Open Database"}, "ground_state": {"method": "r²SCAN", "program": "our DFT code", "energy_above_hull_meV_per_atom": 54, "magnetic_order": "none"}, "run_times": {"this_property": ["Our DFT code, r²SCAN single point with Bader charges (8 atoms, 9×9×9 k-mesh): 14 s on 4 vCPUs (Intel Xeon)."]}}